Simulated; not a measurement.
{"property": "segregation of a dopant, solute or vacancy to a planar fault", "host": "Ir", "host_structure": "fcc", "fault": "coherent twin boundary on (1 1 1)", "guest": "Cd on a site of Ir", "series": ["Guests on sites of Ir at the coherent twin boundary on (1 1 1) in fcc Ir"], "definition": "A segregation energy is that of the cell with the guest at a site, less that with it at the reference, 8.9 Å from the fault's middle. A negative one means that the fault binds the guest.", "method": "r²SCAN, with plane waves and PAW, in a fixed periodic cell of 192 sites, in which the faults lie 18 Å apart and the guest 9.4 Å from its images. The learned potential PET-MAD, which knows no charge, relaxed 15 starts, with the guest or its neighbours pushed off each site. r²SCAN relaxed every atom, from each ideal site, keeping each start's symmetry. The plane waves faded out smoothly about a cutoff of 570 eV, with Gaussian smearing of 0.2 eV, and energies are taken to zero width. It was relaxed on 4×4×1 k-points, and its energy is on 7×7×2. The DFT code's search for lower electronic states ran on each final structure, on the coarser mesh, and included magnetic ones. PBEsol and RPBE repeated the main sites as single points on r²SCAN's structures, at 330 and 330 eV. The structures were scaled by 0.996 for PBEsol and 1.011 for RPBE, which brings the pure host to that functional's own volume. There is no spin–orbit coupling, and no vibration or temperature. Neighbours are listed out to 3.32 Å, or to 1.22 times the nearest one's distance if that is more.", "known_errors": "No segregation energy has been checked directly. The changes that they imply in an intrinsic fault's energy missed their check against four measured alloys of Cu and Ag, with 5 to 10% of solute: all fell, as measured, but the median error was 75% (8 mJ/m²), and the three of Cu fell too far. Wider or longer cells, or denser k-meshes, moved the energies of ten substitutional solutes in nonmagnetic elemental metals by 0.005 eV (5%) on average, and at most by 0.02. Larger cells weren't tried in compounds. A search with three times the starts and no symmetry changed one of 13 cases drawn at random, none of them an interstitial, by over 0.01 eV. That was Ni in TiN, by 0.06, which can leave its site in several directions. A metal's expansion is an estimate, corrected by the finer mesh's stress and a guessed stiffness, and can differ by 0.05 Å from its relaxed structure's.", "segregation_energy_on_the_site_nearest_the_fault's_middle_eV": {"r2SCAN": -0.169, "PBEsol": -0.167, "RPBE": -0.154}, "agreement": "The methods agree on the sign. They span 0.015, or 9% of their mean size.", "sites": [{"height_ang": 0.0, "segregation_energy_eV": {"r2SCAN": -0.169, "PBEsol": -0.167, "RPBE": -0.154}, "r2SCAN": {"without_the_guest": {"stacking": "hexagonal", "neighbours_ang": "6 Ir at 2.719, 6 Ir at 2.727", "bader_charge_e": -0.02}, "neighbours_ang": "6 Ir at 2.766, 6 Ir at 2.772", "move_off_the_site_ang": 0.0, "bader_charge_e": 0.61, "segregation_on_the_coarser_mesh_eV": -0.156}}, {"height_ang": -2.23, "segregation_energy_eV": {"r2SCAN": -0.083, "PBEsol": -0.064, "RPBE": -0.064}, "r2SCAN": {"without_the_guest": {"stacking": "cubic", "neighbours_ang": "3 Ir at 2.710, 6 Ir at 2.719, 3 Ir at 2.727", "bader_charge_e": 0.01}, "neighbours_ang": "6 Ir at 2.758, 3 Ir at 2.774, 3 Ir at 2.779", "move_off_the_site_ang": 0.01, "bader_charge_e": 0.63, "segregation_on_the_coarser_mesh_eV": -0.09}}, {"height_ang": -4.44, "segregation_energy_eV": {"r2SCAN": 0.066}, "r2SCAN": {"without_the_guest": {"stacking": "cubic", "neighbours_ang": "3 Ir at 2.710, 9 Ir at 2.720", "bader_charge_e": 0.0}, "neighbours_ang": "6 Ir at 2.760, 6 Ir at 2.771", "move_off_the_site_ang": 0.01, "bader_charge_e": 0.62, "segregation_on_the_coarser_mesh_eV": 0.067}}, {"height_ang": -6.66, "segregation_energy_eV": {"r2SCAN": 0.01}, "r2SCAN": {"without_the_guest": {"stacking": "cubic", "neighbours_ang": "12 Ir at 2.720", "bader_charge_e": 0.0}, "neighbours_ang": "6 Ir at 2.761, 6 Ir at 2.776", "move_off_the_site_ang": 0.0, "bader_charge_e": 0.62, "segregation_on_the_coarser_mesh_eV": 0.015}}, {"height_ang": -8.88, "role": "the reference", "stands_at_eV": 0.0, "r2SCAN": {"without_the_guest": {"stacking": "cubic", "neighbours_ang": "12 Ir at 2.719", "bader_charge_e": 0.0}, "neighbours_ang": "6 Ir at 2.761, 6 Ir at 2.775", "move_off_the_site_ang": 0.0, "bader_charge_e": 0.62}}], "change_in_the_fault's_energy_for_each_percent_of_those_sites_mJ_per_m2": {"about": "It's an estimate for dilute guests spread at random, with no segregation. One part sums the energies on the 5 atomic planes of Ir nearest the fault, and is uncertain by about 1.3, from the reference alone. The other is from the fault's own stress, as each per cent changes the lattice by +0.092%, taken as alike along all axes.", "r2SCAN": -5.9, "its_parts": {"from_the_sites": -5.1, "from_the_lattice": -0.8}}, "relaxation_volume_at_the_reference_from_the_cell's_pressure_r2SCAN_ang3": 3.9, "clean_fault_r2SCAN": {"energy_mJ_per_m2": 203, "expansion_along_the_normal_ang": 0.0, "volume_for_each_site_ang3": 14.22}, "perfect_crystal_r2SCAN": {"space_group": "Fm-3m (225)", "unstrained_cell_to_which_the_indices_refer": {"a_ang": 3.845, "b_ang": 3.845, "c_ang": 3.845, "alpha": 90.0, "beta": 90.0, "gamma": 90.0}, "bulk_modulus_at_fixed_shape_and_sites_GPa": 377}, "structures_r2SCAN": {"about": "The atoms are those nearest the guest, in Å from it, with z along the fault's normal.", "cell_ang": [[8.157, -4.709, 0.0], [0.0, 9.419, 0.0], [0.0, 0.0, 35.528]], "at_a_height_of_0.0_ang": ["Cd 0.000 0.000 0.000", "Ir 1.377 2.398 0.000", "Ir 2.766 -0.006 0.000", "Ir -1.388 -2.392 0.000", "Ir 1.388 -2.392 0.000", "Ir -2.766 -0.006 0.000", "Ir -1.377 2.398 0.000", "Ir -1.382 0.798 -2.266", "Ir -1.382 0.798 2.266", "Ir 0.000 -1.596 -2.266", "Ir 0.000 -1.596 2.266", "Ir 1.382 0.798 -2.266", "Ir 1.382 0.798 2.266", "Ir -2.708 -1.563 -2.226", "Ir -2.708 -1.563 2.226", "Ir 2.708 -1.563 -2.226", "Ir 2.708 -1.563 2.226", "Ir 0.000 3.127 -2.226", "Ir 0.000 3.127 2.226", "Ir 4.077 2.354 0.000", "Ir 0.000 -4.707 0.000", "Ir -4.077 2.354 0.000", "Ir -1.360 -0.785 -4.445", "Ir -1.360 -0.785 4.445", "Ir 0.000 1.571 -4.445", "Ir 0.000 1.571 4.445", "Ir 1.360 -0.785 -4.445", "Ir 1.360 -0.785 4.445", "Ir -2.720 3.139 -2.237", "Ir -2.720 3.139 2.237"], "at_the_reference": ["Cd 0.000 0.000 0.000", "Ir 1.380 2.391 0.000", "Ir 2.761 0.000 0.000", "Ir -1.380 -2.391 0.000", "Ir 1.380 -2.391 0.000", "Ir -2.761 0.000 0.000", "Ir -1.380 2.391 0.000", "Ir 1.385 0.799 -2.268", "Ir -1.385 -0.799 2.268", "Ir 1.385 -0.799 2.268", "Ir 0.000 -1.599 -2.268", "Ir 0.000 1.599 2.268", "Ir -1.385 0.799 -2.268", "Ir 2.708 1.563 2.215", "Ir -2.708 -1.563 -2.215", "Ir 0.000 -3.127 2.215", "Ir 2.708 -1.563 -2.215", "Ir -2.708 1.563 2.215", "Ir 0.000 3.127 -2.215", "Ir 4.078 2.355 0.000", "Ir 0.000 4.709 0.000", "Ir 4.078 -2.355 0.000", "Ir 1.358 -3.927 -2.226", "Ir -1.358 3.927 2.226", "Ir -2.721 3.140 -2.226", "Ir 2.721 -3.140 2.226", "Ir 1.360 0.785 4.453", "Ir -1.360 -0.785 -4.453", "Ir 0.000 -1.571 4.453", "Ir 1.360 -0.785 -4.453"]}, "run_times": ["r²SCAN relaxation of the perfect crystal, in the DFT code (1 atoms): 14 s on 8 vCPUs (AMD EPYC).", "r²SCAN relaxation of a fault, with single points of it and of the perfect crystal, in the DFT code, in which at least one calculation stopped for want of memory (16 atoms): 831 s on 16 vCPUs (AMD EPYC).", "a search of a guest's sites and forms on the learned potential PET-MAD (192 atoms): 86 s on 16 vCPUs (AMD EPYC).", "r²SCAN runs of the wide cell without a guest, in the DFT code (192 atoms): 240 s on 16 vCPUs (Intel Xeon).", "r²SCAN runs of the wide cell without a guest, in the DFT code (192 atoms): 569 s on 32 vCPUs (AMD EPYC).", "r²SCAN relaxation and single point of a guest at one site, in the DFT code, 5 runs (192 atoms): 2,145 to 3,952 s each on 32 vCPUs (AMD EPYC, Intel Xeon).", "PBEsol search for the perfect crystal's volume, in the DFT code (1 atoms): 5 s on 8 vCPUs (AMD EPYC).", "PBEsol single points on r²SCAN's structures, in the DFT code, 3 runs (192 atoms): 833 to 1,624 s each on 16 vCPUs (AMD EPYC).", "RPBE search for the perfect crystal's volume, in the DFT code (1 atoms): 4 s on 8 vCPUs (AMD EPYC).", "RPBE single points on r²SCAN's structures, in the DFT code, 3 runs (192 atoms): 668 to 1,651 s each on 16 vCPUs (AMD EPYC, Intel Xeon)."]}